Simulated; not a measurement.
{"formula": "Na3Al(HPO4)(PO4)(OH)", "space_group": "C2/m", "property": "electronic permittivity and Born charges", "method": {"name": "HSE06 perturbation theory, with the ions held, on the structure from r²SCAN", "program": "dft", "known_error": "In our tests of HSE06 on 19 crystals without moments, the electronic permittivity was typically 2% from the measured one, and at worst 35% too low, but no tested crystal was molecular or hydrogen-bonded."}, "notes": ["The indices and the reflectance, at normal incidence, hold well below the gap and above the vibrations, and the polarisability is by Clausius and Mossotti's relation. A single permittivity is a mean over directions, and the single index and the reflectance follow from the mean electronic permittivity. The principal indices are listed lowest first, and the birefringence is their spread.", "Tensors have x along a and y in the plane of a and b, and a Born tensor is that of the atom at its site's listed position, with a row for each direction of the field. An element's sites are numbered in the structure's order.", "The structure's stability wasn't tested in HSE06.", "The remaining notes are on the crystal's structure and ground state.", "The gap in r²SCAN is typically 20 to 30% too narrow, by our tests."], "structure": {"cell": {"a": 15.23, "b": 7.046, "c": 7.018, "beta": 96.65}, "sites": [["Na", "4e", 0.25, 0.25, 0], ["Na", "4h", 0, 0.2349, 0.5], ["Na", "4i", 0.3874, 0, 0.7866], ["Al", "4f", 0.25, 0.25, 0.5], ["H", "4i", 0.0612, 0, 0.8971], ["H", "4i", 0.1916, 0, 0.6789], ["P", "4i", 0.1201, 0, 0.207], ["P", "4i", 0.3782, 0, 0.2752], ["O", "4i", 0.0264, 0, 0.2604], ["O", "4i", 0.1197, 0, 0.9791], ["O", "4i", 0.2414, 0, 0.6059], ["O", "4i", 0.3338, 0, 0.0697], ["O", "4i", 0.4781, 0, 0.2876], ["O", "8j", 0.1511, 0.321, 0.6163], ["O", "8j", 0.1715, 0.1799, 0.2733]], "relaxed_in": "r²SCAN", "starting_structure": "a calculated one from the Materials Project"}, "values": {"electronic_permittivity": 2.28, "refractive_index": 1.51, "principal_refractive_indices": [1.501, 1.501, 1.532], "birefringence": 0.032, "reflectance_below_the_gap": 0.041, "electronic_polarisability_Å3_per_formula_unit": 13.4, "electronic_permittivity_tensor": [[2.33, 0, 0.04], [0, 2.25, 0], [0.04, 0, 2.28]], "born_charges_e": [{"site": "Na1", "mean": 1.07, "tensor": [[1.05, 0.04, -0.05], [0.04, 1.03, -0.16], [0, -0.19, 1.13]]}, {"site": "Na2", "mean": 1.06, "tensor": [[1.1, 0, 0.03], [0, 1.06, 0], [0.01, 0, 1.04]]}, {"site": "Na3", "mean": 1.11, "tensor": [[1.08, 0, -0.03], [0, 1.11, 0], [-0.04, 0, 1.14]]}, {"site": "Al", "mean": 3.08, "tensor": [[3.02, 0.05, 0.17], [-0.15, 3.21, 0.63], [-0.08, 0.23, 3.0]]}, {"site": "H1", "mean": 0.8, "tensor": [[1.16, 0, 0.69], [0, 0.32, 0], [0.71, 0, 0.92]]}, {"site": "H2", "mean": 0.44, "tensor": [[0.33, 0, 0], [0, 0.56, 0], [0, 0, 0.44]]}, {"site": "P1", "mean": 3.24, "tensor": [[3.44, 0, 0.21], [0, 3.14, 0], [0.39, 0, 3.15]]}, {"site": "P2", "mean": 3.19, "tensor": [[3.39, 0, -0.1], [0, 3.06, 0], [0.01, 0, 3.12]]}, {"site": "O1", "mean": -1.57, "tensor": [[-2.31, 0, -0.05], [0, -1.03, 0], [-0.16, 0, -1.36]]}, {"site": "O2", "mean": -1.46, "tensor": [[-1.33, 0, -0.38], [0, -0.84, 0], [-0.31, 0, -2.2]]}, {"site": "O3", "mean": -1.39, "tensor": [[-1.04, 0, -0.04], [0, -1.87, 0], [0.01, 0, -1.28]]}, {"site": "O4", "mean": -1.5, "tensor": [[-1.29, 0, -0.22], [0, -1.14, 0], [-0.29, 0, -2.09]]}, {"site": "O5", "mean": -1.48, "tensor": [[-2.22, 0, -0.11], [0, -1.1, 0], [-0.05, 0, -1.12]]}, {"site": "O6", "mean": -1.67, "tensor": [[-1.65, 0.42, 0.31], [0.47, -1.91, -0.56], [0.33, -0.46, -1.45]]}, {"site": "O7", "mean": -1.63, "tensor": [[-1.54, -0.47, -0.37], [-0.43, -1.85, -0.39], [-0.42, -0.41, -1.49]]}]}, "ground_state": {"method": "r²SCAN", "program": "dft", "energy_above_hull_meV_per_atom": 0, "magnetic_order": "none"}, "run_times": {"this_property": ["HSE06 single point (34 atoms, 6 k-points): 12 s on 16 vCPUs (Intel Xeon).", "HSE06 DFPT permittivity and Born charges with their ground state (34 atoms, 6 k-points, further k-points of its own for the field's response): 73 s on 16 vCPUs (Intel Xeon).", "Together these used 23 vCPU-minutes."]}}